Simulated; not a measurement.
{"formula": "Ca4FeO5", "space_group": "C2/m", "property": "magnetic ground state among collinear orders", "method": {"name": "r²SCAN+U (U = 2.5 eV on Fe)", "program": "dft", "known_error": "On oxides and halides with a U in our tests, it told rightly whether a magnet has a net moment or is an antiferromagnet in 158 of 184, missed measured ordered moments by 0.3 μB on average, and gave an order to 10 of 11 that really have none. Its competing phases and elements may have used any of our builds. Put on one zero, their energies agreed within 0.13 meV per atom in nine of ten, but about one magnetic run in fifty ended in another state."}, "notes": ["The moments are spins alone, and a site's is that within a sphere whose radius is about 0.4 of its atom's shortest bond.", "A label such as O3 counts that element's sites, in the structure's order.", "In our tests on oxides, the gap in r²SCAN with a U missed measured ones by 0.5 eV on average, and was about as often too wide as too narrow.", "With a U, an order of the d orbitals can distort a crystal far more than it really does."], "caution": "Some of these results are doubtful; see the notes after them.", "values": {"magnetic_order": "antiferromagnetic", "kind_of_order_is_decided_in_this_method": true, "net_moment_μB_per_formula_unit": 0.0, "site_moments_μB": {"Fe": [3.48, -3.48], "O3": [0.03, -0.03], "O2": [0.05, -0.05]}, "list_of_orders": [{"order": "the ground state's order (spins opposed in all of the Fe–Fe pairs at 4.75 Å, half at 5.72 Å, half at 5.79 Å, all at 7.35 Å and all at 7.47 Å)", "energy_meV_per_magnetic_atom": -14.9}, {"order": "spins opposed in all of the Fe–Fe pairs at 4.75 Å, half at 5.72 Å, half at 5.79 Å, none at 7.35 Å and all at 7.47 Å", "energy_meV_per_magnetic_atom": -14.8}, {"order": "spins opposed in all of the Fe–Fe pairs at 4.75 Å, half at 5.72 Å, half at 5.79 Å, all at 7.35 Å and none at 7.47 Å", "energy_meV_per_magnetic_atom": -14.8}, {"order": "spins opposed in none of the Fe–Fe pairs at 4.75 Å, none at 5.72 Å, all at 5.79 Å, all at 7.35 Å and all at 7.47 Å", "energy_meV_per_magnetic_atom": -0.3}, {"order": "parallel spins", "energy_meV_per_magnetic_atom": 0}]}, "structure": {"cell": {"a": 10.411, "b": 4.744, "c": 7.349, "beta": 134.12}, "sites": [["Ca", "4i", 0.2062, 0, 0.6062], ["Ca", "4i", 0.4005, 0, 0.1975], ["Fe", "2a", 0, 0, 0], ["O", "2b", 0, 0.5, 0], ["O", "4i", 0.0908, 0, 0.8128], ["O", "4i", 0.299, 0, 0.3966]], "relaxed_in": "r²SCAN+U (U = 2.5 eV on Fe)", "starting_structure": "a calculated one from the Alexandria database"}, "ground_state": {"method": "r²SCAN+U", "program": "dft", "energy_above_hull_meV_per_atom": 36}, "notes_on_the_results": {"notes": ["By their coarse meshes of k-points, the list's energies can be several meV off.", "The crystal's relaxation began in space group I4 with 10 atoms in the primitive cell, and didn't keep that symmetry.", "The lowest calculated mixture of competing phases rests on the fitted energy of Fe, with which that metal's compounds are usually off by 0.1 eV for each of its atoms, and seldom by over 0.3. Alloys and other metal-rich compounds of Fe are left out in r²SCAN+U, and one of them might lower the mixture.", "Spins are opposed in all of the Fe–Fe pairs at 4.74 Å and in half at 5.72 Å. The spins form (011) layers 1.8 Å apart, two up and two down. The pairs that O bridges at over 140° are Fe–O–Fe at 4.74 Å (180°), all opposed.", "This is the lowest state found from eight collinear starts. The list's distances and energies, per Fe, are from rougher runs with fewer k-points, on the structure relaxed from parallel spins. With the two compared states relaxed and with the full k-points, this state lies 14.9 meV per Fe below parallel spins. The list leaves out further states, from −0.2 up.", "The electrons with a U may settle in several states, and this is the lowest that a search found in this cell. The orbitals with a U have less symmetry than the starting structure, and the atoms were free to follow. A run that starts from free atoms' orbitals, with high parallel spins, ends instead in a metal. That lies 71 meV per atom above the lowest state that a search of the orbitals finds, with both on a starting guess that a learned potential had relaxed and DFT hadn't."]}}